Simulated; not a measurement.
{"material": "amorphous SiO₂/largely crystalline HfO₂ with an oxide layer of 50% Sr and 50% Zr", "family": "dipole layers between amorphous silica and largely crystalline hafnia", "design": {"dopant": "Zr", "codopant": "Sr", "share": 50}, "added_cations_1e14_per_cm2": {"Sr": 3.63, "Zr": 3.63}, "method": "Learned potentials made this structure. NEP89 quenched the two films, and PET-MAD relaxed them, and then, with every mass set to 25 u, melted the middle of the stack at 5000 K, held it at 3200 K for 4.5 ps, cooled it to 1400 K in 9 ps and then to 100 K, and relaxed it. r²SCAN at 500 eV (PAW, Γ point, dipole correction) then relaxed it for up to 12 steps, towards 0.12 eV/Å. Atoms tagged 0 stayed where the potentials put them, and those tagged 2 moved as one body. The undoped stacks' and crystalline oxides' values were calculated beforehand in the DFT code, with the same PAW files. A threshold shift is the vacuum step of a blank, which is the same stack with a layer of HfO₂, less this stack's.", "check_against_measurements": "This method missed its check: for six elements, differences between mean shifts were 0.32 V off, where 0.25 was allowed and predicting no change gives 0.44. That supports a large change's direction, and not its size. The other quantities are unchecked. Measured with Sr alone, in other stacks: the most negative of five caps of unknown dose (Kirsch et al., Applied Physics Letters, 2008), whose shifts were 0.25 to 0.6 V in size (Sivasubramani et al., VLSI Symposium 2007). No measured shift was compared for Zr.", "limits": "There is no silicon channel, gate metal or fixed charge, and the layer was put at the interface by hand. The potentials have no explicit long-range electrostatics. PET-MAD's energies favour large dipoles more than r²SCAN's do, so it probably exaggerates differences between layers. The slab's free faces can set its gap. The melt's height is fixed by an assumed volume for each oxide, which the added thickness mostly repeats.", "note": "This is one small glass. Its step scatters from glass to glass by 0.6 to 1.2 V, depending on the layer, so only the mean of many is a prediction. A state's shares are as the DFT code divides it among the atoms, and another division would give other shares.", "zero_of_the_shifts": "The blank only adds HfO₂ to HfO₂, which should shift nothing, yet its vacuum step lies 0.26 ± 0.05 V from that of the stack with no layer, for an unknown cause. So the zero of these shifts is unsure by about that much, and those from the blank were mostly more negative than the measured ones.", "threshold_shift_of_all_cells_V": {"mean": -0.602, "standard_error": 0.078, "cells": 128, "mean_from_the_stack_with_no_layer": -0.338}, "r2SCAN": {"vacuum_step_hafnia_less_silica_eV": -1.014, "slab_gap_eV": 4.166, "highest_filled_state_shares": {"O": 0.96, "Si": 0.01, "Hf": 0.01, "Zr": 0.01, "Sr": 0.0}, "lowest_empty_state_shares": {"O": 0.4, "Si": 0.0, "Hf": 0.6, "Zr": 0.0, "Sr": 0.0}, "threshold_shift_V": -0.325, "largest_force_left_eV_per_angstrom": 0.303, "dopants": {"Sr": {"effective_coordination_number": 5.19, "oxygen_bond_angstrom": 2.569, "share_of_its_oxygens_on_Si": 0.74, "share_of_its_oxygens_on_Hf": 0.32}, "Zr": {"effective_coordination_number": 5.8, "oxygen_bond_angstrom": 2.12, "share_of_its_oxygens_on_Si": 0.5, "share_of_its_oxygens_on_Hf": 0.5}}, "Si_O_Si_bridges": 40, "oxygens_on_one_Si": 16, "O_O_bonds": 0}, "structure_from_the_learned_potentials": {"cell_angstrom": [10.5, 10.5, 30.0], "elements": "O Si O O O O Si O O O Si O O O Si O O Si O Si O Si O O O Si O Si Si O Si Si O O O O Si O O O O O Si O O O O O Si Si Si Si O O O O O O O O Si O O Si Si Si O O Si O Si O Hf O O O Hf Hf Hf O O O Hf Hf O O O Hf Hf O O Hf O O O O Hf O O Hf Hf Hf O O O O O O Hf O Hf O O O O O Hf O Hf Hf O Hf O Hf O O O O O O Hf O Hf O O O O O Hf Hf O O O O O Zr Sr O O O Sr O O Zr O O Zr O O Sr Sr Zr O O", "tags": "10101111011001011011101010001011110111000010000100101010010000010110110022222221112212211212111112211222112221112121212121212121221122121211121111111111111111111111", "positions_angstrom": [[4.974, 2.508, 13.414], [9.276, 6.598, 9.172], [2.331, 9.12, 11.644], [2.996, 5.014, 5.454], [9.172, 1.062, 10.78], [4.88, 8.553, 11.254], [2.042, 3.101, 15.533], [5.047, 1.977, 17.041], [1.563, 6.036, 7.186], [8.886, 6.174, 10.684], [9.903, 2.196, 11.71], [9.256, 2.443, 7.739], [2.486, 1.594, 9.179], [6.894, 7.499, 12.606], [8.118, 1.306, 7.628], [7.232, 9.676, 10.942], [2.374, 1.603, 14.904], [5.619, 5.34, 8.726], [4.071, 0.562, 11.666], [3.674, 9.603, 10.925], [9.839, 1.728, 13.217], [3.418, 9.474, 7.709], [4.368, 10.0, 15.553], [8.483, 7.932, 8.653], [5.87, 9.846, 13.286], [4.455, 5.193, 6.157], [5.246, 6.572, 5.795], [1.819, 4.564, 6.522], [5.143, 1.746, 11.969], [4.248, 5.209, 7.815], [5.881, 9.736, 14.95], [1.719, 2.831, 9.944], [3.271, 4.056, 14.938], [0.69, 3.846, 15.1], [0.328, 7.123, 9.118], [9.336, 3.662, 11.334], [6.283, 8.864, 12.044], [2.65, 4.12, 10.372], [0.644, 3.569, 9.026], [4.739, 2.2, 7.872], [10.146, 8.079, 6.744], [4.772, 8.794, 7.133], [9.211, 5.18, 11.963], [6.522, 4.073, 8.206], [7.016, 1.912, 6.594], [3.622, 9.763, 9.311], [6.17, 6.789, 8.253], [6.734, 1.527, 11.711], [5.922, 2.996, 7.115], [5.887, 7.631, 6.88], [7.604, 0.719, 10.568], [8.675, 8.676, 7.228], [4.035, 0.548, 18.868], [8.685, 10.321, 7.276], [1.017, 2.155, 11.253], [0.257, 4.085, 6.419], [2.465, 3.141, 7.043], [8.339, 2.295, 16.865], [2.119, 8.528, 7.562], [7.323, 1.287, 9.043], [10.026, 3.853, 7.872], [3.101, 0.407, 6.976], [5.366, 3.873, 5.855], [4.137, 4.291, 10.985], [0.922, 7.451, 7.624], [8.271, 3.838, 17.364], [4.807, 2.859, 10.852], [9.201, 5.213, 8.273], [4.485, 4.033, 13.912], [5.116, 5.349, 10.254], [3.167, 1.871, 7.724], [7.318, 8.254, 6.39], [9.737, 2.392, 23.016], [8.382, 9.396, 24.476], [3.132, 5.891, 24.486], [8.382, 5.891, 24.478], [9.75, 5.89, 23.009], [7.081, 4.139, 24.115], [9.75, 9.393, 23.007], [9.52, 5.913, 20.838], [6.957, 2.498, 20.509], [9.164, 9.329, 17.035], [1.835, 7.641, 24.116], [7.087, 7.642, 24.107], [4.176, 6.016, 20.857], [8.324, 0.656, 22.526], [5.932, 2.394, 24.544], [7.898, 0.363, 17.204], [8.143, 7.665, 20.482], [3.074, 4.134, 22.535], [1.235, 7.729, 18.875], [1.828, 0.644, 24.123], [6.298, 6.252, 17.125], [4.149, 9.311, 20.873], [6.626, 7.716, 19.139], [6.735, 0.719, 18.9], [7.634, 7.744, 17.069], [0.68, 2.392, 24.546], [5.603, 4.139, 22.731], [5.552, 9.448, 19.308], [2.97, 4.089, 20.436], [4.498, 5.892, 23.014], [0.354, 4.139, 22.733], [5.942, 5.897, 24.536], [9.371, 0.595, 18.826], [1.612, 9.743, 20.211], [3.086, 7.644, 22.532], [5.602, 0.646, 22.731], [4.486, 2.393, 23.023], [1.837, 2.479, 20.155], [2.789, 0.793, 20.475], [4.093, 7.643, 18.766], [5.943, 9.39, 24.537], [1.707, 10.08, 17.363], [5.613, 7.643, 22.72], [2.31, 2.708, 17.077], [7.081, 0.644, 24.115], [6.952, 9.518, 20.741], [4.497, 9.393, 23.015], [0.237, 9.564, 18.632], [3.124, 2.395, 24.504], [2.814, 7.648, 20.321], [8.325, 4.133, 22.527], [8.223, 4.045, 20.408], [0.691, 5.895, 24.54], [9.477, 9.275, 20.768], [3.131, 9.395, 24.488], [4.312, 2.373, 20.859], [0.354, 0.646, 22.732], [3.073, 0.655, 22.537], [5.574, 5.907, 18.98], [9.075, 7.328, 18.642], [1.829, 4.139, 24.122], [8.374, 2.394, 24.495], [0.65, 5.924, 17.007], [0.364, 7.642, 22.723], [6.965, 5.676, 20.44], [8.337, 7.644, 22.522], [8.206, 0.762, 20.458], [0.114, 5.974, 18.911], [9.345, 4.279, 18.577], [0.69, 9.389, 24.539], [9.44, 2.413, 20.96], [1.431, 7.037, 14.643], [0.014, 5.656, 12.77], [3.344, 0.939, 16.757], [1.496, 0.407, 13.141], [6.343, 8.165, 15.192], [4.321, 4.232, 18.923], [1.735, 5.642, 20.108], [2.044, 6.78, 12.38], [6.454, 9.367, 17.381], [5.742, 4.832, 14.453], [10.475, 5.778, 15.128], [6.926, 3.949, 18.367], [8.707, 7.032, 15.334], [7.066, 6.394, 14.302], [8.053, 5.054, 13.081], [8.437, 4.631, 15.984], [7.822, 2.672, 14.404], [2.565, 7.734, 16.67], [5.437, 2.429, 18.948], [7.022, 0.365, 15.322], [3.925, 4.797, 12.519]]}, "structure_after_r2SCAN": {"cell_angstrom": [10.5, 10.5, 30.0], "elements": "O Si O O O O Si O O O Si O O O Si O O Si O Si O Si O O O Si O Si Si O Si Si O O O O Si O O O O O Si O O O O O Si Si Si Si O O O O O O O O Si O O Si Si Si O O Si O Si O Hf O O O Hf Hf Hf O O O Hf Hf O O O Hf Hf O O Hf O O O O Hf O O Hf Hf Hf O O O O O O Hf O Hf O O O O O Hf O Hf Hf O Hf O Hf O O O O O O Hf O Hf O O O O O Hf Hf O O O O O Zr Sr O O O Sr O O Zr O O Zr O O Sr Sr Zr O O", "tags": "10101111011001011011101010001011110111000010000100101010010000010110110022222221112212211212111112211222112221112121212121212121221122121211121111111111111111111111", "positions_angstrom": [[5.142, 2.59, 13.329], [9.276, 6.598, 9.172], [2.324, 9.384, 11.734], [2.996, 5.014, 5.454], [9.257, 1.008, 10.748], [4.784, 8.582, 11.262], [2.216, 3.17, 15.336], [5.375, 2.223, 16.642], [1.563, 6.036, 7.186], [8.942, 6.108, 10.658], [10.045, 2.059, 11.745], [9.256, 2.443, 7.739], [2.486, 1.594, 9.179], [6.841, 7.475, 12.492], [8.118, 1.306, 7.628], [7.212, 9.67, 10.821], [2.539, 1.682, 14.674], [5.619, 5.34, 8.726], [4.266, 0.673, 11.489], [3.658, 9.755, 10.941], [9.93, 1.545, 13.237], [3.418, 9.474, 7.709], [4.702, 10.066, 15.405], [8.483, 7.932, 8.653], [5.972, 9.939, 13.099], [4.455, 5.193, 6.157], [5.246, 6.572, 5.795], [1.819, 4.564, 6.522], [5.294, 1.827, 11.881], [4.248, 5.209, 7.815], [6.193, 9.926, 14.722], [1.738, 2.835, 9.947], [3.493, 4.141, 14.895], [0.911, 3.99, 14.913], [0.328, 7.123, 9.118], [9.407, 3.558, 11.496], [6.263, 8.852, 11.923], [2.714, 4.107, 10.322], [0.644, 3.569, 9.026], [4.739, 2.2, 7.872], [10.146, 8.079, 6.744], [4.772, 8.794, 7.133], [9.416, 5.15, 11.901], [6.522, 4.073, 8.206], [7.016, 1.912, 6.594], [3.622, 9.763, 9.311], [6.17, 6.789, 8.253], [6.891, 1.591, 11.681], [5.922, 2.996, 7.115], [5.887, 7.631, 6.88], [7.678, 0.706, 10.544], [8.675, 8.676, 7.228], [4.455, 0.741, 18.479], [8.685, 10.321, 7.276], [1.098, 2.168, 11.256], [0.257, 4.085, 6.419], [2.465, 3.141, 7.043], [8.774, 2.57, 16.511], [2.119, 8.528, 7.562], [7.323, 1.287, 9.043], [10.026, 3.853, 7.872], [3.101, 0.407, 6.976], [5.366, 3.873, 5.855], [4.188, 4.316, 10.947], [0.922, 7.451, 7.624], [8.73, 4.112, 16.993], [4.993, 2.969, 10.78], [9.201, 5.213, 8.273], [4.661, 4.109, 13.822], [5.097, 5.444, 10.232], [3.167, 1.871, 7.724], [7.318, 8.254, 6.39], [10.24, 2.614, 22.627], [8.885, 9.618, 24.088], [3.634, 6.114, 24.098], [8.884, 6.113, 24.089], [10.253, 6.113, 22.621], [7.583, 4.361, 23.727], [10.252, 9.615, 22.619], [10.032, 6.181, 20.427], [7.454, 2.767, 20.079], [9.538, 9.683, 16.29], [2.338, 7.863, 23.728], [7.59, 7.864, 23.719], [4.726, 6.19, 20.49], [8.826, 0.878, 22.138], [6.435, 2.616, 24.156], [8.287, 0.656, 16.769], [8.66, 7.933, 20.093], [3.576, 4.356, 22.147], [1.845, 7.989, 18.641], [2.33, 0.866, 23.735], [6.853, 6.498, 16.597], [4.555, 9.5, 20.448], [7.209, 7.928, 18.667], [7.147, 0.971, 18.53], [8.183, 8.089, 16.661], [1.182, 2.614, 24.157], [6.105, 4.362, 22.343], [6.016, 9.653, 18.9], [3.514, 4.309, 20.054], [5.0, 6.114, 22.625], [0.857, 4.361, 22.344], [6.445, 6.119, 24.147], [9.727, 0.686, 18.387], [1.842, 10.377, 19.612], [3.589, 7.866, 22.143], [6.104, 0.868, 22.343], [4.988, 2.615, 22.634], [2.319, 2.782, 19.859], [3.248, 1.079, 20.101], [4.679, 7.783, 18.356], [6.446, 9.612, 24.149], [2.028, 10.098, 16.748], [6.115, 7.866, 22.331], [2.514, 2.75, 16.88], [7.583, 0.867, 23.726], [7.398, 9.722, 20.336], [5.0, 9.616, 22.627], [0.652, 9.713, 18.208], [3.626, 2.617, 24.116], [3.452, 7.717, 19.959], [8.827, 4.355, 22.139], [8.732, 4.272, 20.037], [1.193, 6.118, 24.152], [9.944, 9.518, 20.448], [3.634, 9.617, 24.099], [4.828, 2.61, 20.439], [0.856, 0.868, 22.344], [3.575, 0.878, 22.148], [6.167, 6.099, 18.472], [9.756, 7.85, 18.249], [2.332, 4.361, 23.734], [8.877, 2.616, 24.107], [1.12, 6.206, 16.658], [0.867, 7.865, 22.334], [7.496, 5.916, 19.998], [8.84, 7.866, 22.134], [8.662, 0.997, 20.061], [0.65, 6.271, 18.567], [9.798, 4.596, 18.186], [1.192, 9.611, 24.15], [9.926, 2.621, 20.545], [1.647, 7.399, 14.28], [0.291, 5.681, 12.549], [3.668, 1.09, 16.436], [1.113, -0.162, 13.931], [6.839, 8.432, 14.943], [4.816, 4.497, 18.498], [2.271, 5.837, 19.701], [2.262, 6.985, 12.026], [6.917, 9.637, 17.026], [5.942, 4.915, 14.303], [10.791, 5.975, 14.802], [7.353, 4.221, 17.93], [9.128, 7.264, 14.966], [7.293, 6.484, 14.249], [8.298, 5.208, 13.042], [8.845, 4.919, 15.631], [7.952, 2.883, 14.072], [3.05, 7.866, 16.282], [5.881, 2.664, 18.505], [7.254, 0.65, 14.97], [4.0, 4.835, 12.47]]}, "run_times": ["melt and quench of 2 cells with the learned potential PET-MAD, 64 runs (164 atoms): 3,184 to 4,962 s each on 4 vCPUs (AMD EPYC, Intel Xeon).", "r²SCAN relaxation, 128 runs (164 atoms): 120 to 1,260 s each on 16 vCPUs (AMD EPYC, Intel Xeon).", "HSE06 single point, 4 runs (164 atoms): 461 to 1,024 s each on 16 vCPUs (AMD EPYC, Intel Xeon)."]}